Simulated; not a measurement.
{"formula": "B3AsO6", "space_group": "C2", "property": "dielectric response", "method": {"name": "r²SCAN perturbation theory, at 0 K", "program": "dft", "known_error": "In our tests against measurements, in r²SCAN, electronic permittivities of main-group and closed-shell compounds were typically 4% too high (65 crystals), and static ones under 20 were 4% off (85, mostly measured at room temperature)."}, "notes": ["The indices and the reflectance, at normal incidence, hold well below the gap and above the vibrations, and the polarisability is by Clausius and Mossotti's relation. A single permittivity is a mean over directions, and the single index and the reflectance follow from the mean electronic permittivity. The principal indices are listed lowest first, and the birefringence is their spread.", "Tensors have x along a and y in the plane of a and b, and a Born tensor is that of the atom at its site's listed position, with a row for each direction of the field. An element's sites are numbered in the structure's order.", "The listed frequencies are harmonic, at Γ and transverse, with each degenerate set given once. Stability away from Γ wasn't calculated.", "The static permittivity is for a cell that keeps its shape, so it leaves out any part from a piezoelectric strain.", "The remaining notes are on the crystal's structure and ground state.", "The gap in r²SCAN is typically 20 to 30% too narrow, by our tests."], "values": {"static_permittivity": 14.4, "electronic_permittivity": 3.06, "ionic_permittivity": 11.4, "refractive_index": 1.75, "principal_refractive_indices": [1.646, 1.713, 1.878], "birefringence": 0.232, "reflectance_below_the_gap": 0.074, "electronic_polarisability_Å3_per_formula_unit": 10.4, "static_permittivity_tensor": [[14.5, 0, -13.1], [0, 4.28, 0], [-13.1, 0, 24.5]], "electronic_permittivity_tensor": [[3.19, 0, -0.29], [0, 2.71, 0], [-0.29, 0, 3.27]], "born_charges_e": [{"site": "B1", "mean": 2.76, "tensor": [[2.63, 0, -0.06], [0, 2.47, 0], [-0.12, 0, 3.18]]}, {"site": "B2", "mean": 2.32, "tensor": [[2.5, -1.0, -0.12], [-0.83, 1.9, -0.56], [-0.74, -0.5, 2.57]]}, {"site": "As", "mean": 3.51, "tensor": [[3.93, 0, -0.84], [0, 2.68, 0], [-0.42, 0, 3.93]]}, {"site": "O1", "mean": -2.02, "tensor": [[-2.05, -0.67, 0.44], [-0.78, -1.5, -0.41], [0.37, -0.76, -2.49]]}, {"site": "O2", "mean": -1.71, "tensor": [[-2.11, 0.6, 0.65], [0.55, -1.24, -0.08], [0.96, -0.2, -1.77]]}, {"site": "O3", "mean": -1.73, "tensor": [[-1.62, 1.12, -0.51], [0.66, -1.73, 0.79], [-0.31, 1.05, -1.85]]}], "infrared_active_frequencies_cm-1": [102, 126, 208, 223, 234, 280, 310, 332, 389, 415, 504, 614, 633, 636, 670, 708, 722, 734, 814, 944, 955, 1088, 1125, 1209, 1231, 1396, 1486], "permittivity_that_each_adds": [9.29, 0.0, 0.0, 0.24, 0.01, 0.0, 0.06, 0.02, 0.0, 0.03, 0.19, 0.07, 0.01, 0.02, 0.12, 0.0, 0.24, 0.11, 0.25, 0.09, 0.05, 0.02, 0.05, 0.18, 0.12, 0.22, 0.0], "other_optical_frequencies_cm-1": [], "highest_polar_longitudinal_frequency_cm-1": 1542}, "structure": {"cell": {"a": 6.969, "b": 5.096, "c": 6.286, "beta": 105.82}, "sites": [["B", "2a", 0, 0, 0], ["B", "4c", 0.2457, 0.8395, 0.797], ["As", "2b", 0, 0.2132, 0.5], ["O", "4c", 0.0913, 0.1767, 0.1933], ["O", "4c", 0.1522, 0.8361, 0.9561], ["O", "4c", 0.1929, 0.9848, 0.6058]], "relaxed_in": "r²SCAN", "starting_structure": "a calculated one from the Alexandria database"}, "ground_state": {"method": "r²SCAN", "program": "dft", "energy_above_hull_meV_per_atom": 8, "magnetic_order": "none"}, "notes_on_the_results": {"notes": ["Of the 11.4 that the ions add to the mean permittivity, 9.29 comes from the vibration at 102 cm⁻¹ (kinetic energy 55% As and 36% O). The polar vibrations' mean frequency, weighted by what each adds and taken over inverse squares, is 112 cm⁻¹.", "The lowest optical vibration's kinetic energy is 55% As and 36% O, and the highest one's 67% B and 33% O."]}, "run_times": {"this_property": ["r²SCAN DFPT Γ-point phonons, permittivity and Born charges with their ground state (10 atoms, 96 k-points, further k-points of its own for the field's response): 18 s on 16 vCPUs (AMD EPYC)."]}}